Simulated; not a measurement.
{"formula": "Li8Sb2Te", "space_group": "Immm", "property": "effective masses", "method": {"name": "r²SCAN without spin–orbit coupling or phonons, as the bare bands' conductivity masses, averaged over each edge's carriers at 300 K", "program": "The DFT code and BoltzTraP2 26.3.1", "known_error": "In our tests against HSE06 with spin–orbit coupling, r²SCAN's mean masses were 8% off for the electrons of 12 semiconductors and 13% off for the holes of nine, which were mostly too light."}, "notes": ["A carrier's mass is the harmonic mean over directions.", "The distance to the next band is the least at one k-point, among the states within 0.1 eV of the edge.", "Spin–orbit coupling on its heavy atoms can change the masses markedly.", "Coordinates of k are in the reciprocal axes of the conventional cell.", "The remaining notes are on the crystal's structure and ground state.", "The gap in r²SCAN is typically 20 to 30% too narrow, by our tests.", "With spin–orbit coupling a gap in r²SCAN is usually too narrow, so it needn't be nearer the real one than the gap without."], "caution": "Some of these results are doubtful; see the notes after them.", "structure": {"cell": {"a": 4.646, "b": 6.481, "c": 14.038}, "sites": [["Li", "4g", 0, 0.2785, 0], ["Li", "4i", 0, 0, 0.1846], ["Li", "8l", 0, 0.236, 0.3435], ["Sb", "4j", 0.5, 0, 0.324], ["Te", "2b", 0, 0.5, 0.5]], "relaxed_in": "r²SCAN", "starting_structure": "a calculated one from the Alexandria database"}, "values": {"electron_mass_mₑ": 0.39, "electron_masses_by_direction_mₑ": {"along a": 0.31, "along c": 0.32, "along b": 0.82}, "electron_density_of_states_mass_mₑ": 0.43, "effective_density_of_conduction_states_at_300_K_per_cm3": 7.1e+18, "conduction_bottom_at": "zone-boundary point k = (0, 0, 1)", "distance_to_the_next_conduction_band_eV": 1.53, "hole_mass_mₑ": 0.48, "hole_masses_by_direction_mₑ": {"along a": 0.21, "along b": 0.7, "along c": 29}, "hole_density_of_states_mass_mₑ": 1.4, "effective_density_of_valence_states_at_300_K_per_cm3": 4.3e+19, "valence_top_at": "zone-boundary point k = (0, 0, 1)", "distance_to_the_next_valence_band_eV": 0.07}, "ground_state": {"method": "r²SCAN", "program": "dft", "energy_above_hull_meV_per_atom": 23, "magnetic_order": "none"}, "notes_on_the_results": {"notes": ["With spin–orbit coupling the valence top is at Γ, so the holes' masses may differ from these."]}, "run_times": {"this_property": ["r²SCAN single point with band energies (11 atoms, 48 k-points, bands at 50 k-points): 10 s on 4 vCPUs (Intel Xeon).", "r²SCAN single point with band energies, 5 runs (11 atoms, 48 k-points): from 6 s (bands at 254 k-points) to 10 s (bands at 320 k-points) on 16 vCPUs (AMD EPYC), summing to 39 s.", "BoltzTraP2, band interpolation and Boltzmann transport (11 atoms, 4 bands, 779 irreducible k-points): 25 s on 4 vCPUs (AMD EPYC).", "Together these used 13 vCPU-minutes."]}}